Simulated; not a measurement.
{"formula": "BaGa2Si2O8", "space_group": "C2/c", "property": "point defect", "of": {"defect": "interstitial O"}, "method": {"name": "r²SCAN supercell at one k-point, searched from several starting structures in PBEsol, relaxed in VASP, given its energies by single points in our DFT code, corrected for its size, and set against HSE06's band edges", "program": "VASP 6.6.1 for the supercells' structures, with our DFT code for their energies, our DFT code for the band edges and the permittivity, and pydefect 0.10.1 for the correction", "known_error": "This sort of defect wasn't checked systematically, but donors' levels deeper than 0.1 eV were 0.4 eV from measured ones on average, and anion vacancies' 0.6 eV; formation energies were 0.5 eV off for Schottky and Frenkel pairs, nearly all in halides, and a like calculation of neutral oxygen vacancies was 0.8 eV off. All those tests but the oxygen vacancies' had VASP's energies for the supercells, and not our DFT code's. The cells weren't relaxed again in our DFT code, which would usually change the energies only slightly. A capture's relaxation and emission peak are more sensitive to that."}, "notes": ["Charges from +2 to −2 were calculated, in a supercell of 104 atoms whose images lie 12.0 Å apart. There, at one mean-value k-point, away from Γ, VASP relaxed 18 defect structures with PBEsol, and then, with r²SCAN, the best at each charge that the defect held. A relaxation stops, often at its first step in the second functional, once it is predicted to gain under 4 meV more in the first or 8 meV in the second, and that gain is counted. One that runs out of steps may have up to 50 meV left. The size correction (after Kumagai and Oba) uses a static permittivity of 6.3 to 9.7 by axis.", "The remaining notes are on the crystal's structure and ground state.", "A real form can lie above another if it is made at high pressure or temperature. DFT can also misrank two forms, as r²SCAN puts rutile above anatase, and hcp Co above bcc.", "The gap in r²SCAN is typically 20 to 30% too narrow, by our tests."], "caution": "Some of these results are doubtful; see the notes after them.", "structure": {"cell": {"a": 13.497, "b": 13.243, "c": 8.75, "beta": 100.86}, "sites": [["Ba", "8f", 0.1861, 0.2499, 0.2157], ["Ga", "8f", 0.0762, 0.1239, 0.534], ["Ga", "8f", 0.1301, 0.434, 0.886], ["Si", "8f", 0.0766, 0.3621, 0.5204], ["Si", "8f", 0.1444, 0.0706, 0.9046], ["O", "8f", 0.0447, 0.3676, 0.9917], ["O", "8f", 0.0604, 0.1172, 0.9967], ["O", "8f", 0.1072, 0.2496, 0.4689], ["O", "8f", 0.1159, 0.4308, 0.3894], ["O", "8f", 0.1353, 0.051, 0.3984], ["O", "8f", 0.1376, 0.3838, 0.6951], ["O", "8f", 0.1425, 0.1187, 0.7341], ["O", "8f", 0.2499, 0.1159, 0.0043]], "relaxed_in": "r²SCAN", "starting_structure": "a measured one from the Crystallography Open Database"}, "values": {"host_band_gap_eV": 6.0, "stable_charges": [2, 1, 0, -1, -2], "transition_levels": [{"charges": "+2/+1", "above_valence_band_eV": 0.26, "below_conduction_band_eV": 5.74}, {"charges": "+1/0", "above_valence_band_eV": 1.45, "below_conduction_band_eV": 4.55}, {"charges": "0/-1", "above_valence_band_eV": 3.08, "below_conduction_band_eV": 2.91}, {"charges": "-1/-2", "above_valence_band_eV": 3.57, "below_conduction_band_eV": 2.43}], "formation_energy_with_fermi_level_at_valence_band_top_eV": {"+2": 1.1, "+1": 1.36, "0": 2.81, "-1": 5.9, "-2": 9.47}, "formation_energy_with_fermi_level_in_mid_gap_eV": 2.81, "growth_for_these_energies": {"favours_the_defect": "most", "chemical_potentials_from_elements_at_0_K_eV": {"O": -1.1}, "in_equilibrium_with": ["O₂ gas at 1000 K and 1 bar"]}, "opposite_growth": {"chemical_potentials_from_elements_at_0_K_eV": {"O": -3.58}, "in_equilibrium_with": ["elemental Ga", "solid BaSi₂O₅ from the Materials Project"], "adds_to_formation_energy_eV": 2.48}, "unpaired_electrons": {"+2": 0, "+1": 1, "0": 0, "-1": 1, "-2": 0}, "capture_of_a_carrier": {"charge_before": -1, "captures": "hole", "zero_phonon_line_eV": 3.08, "relaxation_energy_eV": null, "mean_phonon_energy_meV": null, "huang_rhys_factor": null, "classical_barrier_to_nonradiative_capture_eV": null, "emission_peak_if_radiative_eV": null, "emission_width_at_300_K_eV": null}}, "ground_state": {"method": "r²SCAN", "program": "our DFT code", "energy_above_hull_meV_per_atom": 10, "magnetic_order": "none"}, "notes_on_the_results": {"notes": ["Aligned by the mean electrostatic potential, HSE06's valence-band top lies 0.84 eV below r²SCAN's, and its conduction-band bottom 0.37 eV above r²SCAN's, whose gap is 4.80 eV with the supercell's settings. Unless it is said below, a deep level stays put while those edges move, so its depth changes by that edge's shift.", "The formation energies and levels are from single points in our DFT code with r²SCAN, at the same k-point, on the structures that VASP relaxed: the perfect cell's and the defect's at charges of +2, +1, 0, −1 and −2. The elements' energies are our DFT code's too, as the chemical potentials are. The structures, the spins, the orbitals that decide which states count and the relaxation that follows a capture are VASP's. So are r²SCAN's own gap and band edges above, and the energy by which the perfect crystal traps a carrier, which therefore compares only roughly with the energies here.", "At a charge of −2, it has 1 Si at 1.83 Å and 2 Ga at 1.91 to 2.01 Å, and one O atom has moved 1.0 Å away from it. At a charge of −1, with one unpaired electron and 91% of the atoms' spin on two O, it has 1 Si at 1.84 Å, 1 Ga at 1.94 Å and 1 O at 2.10 Å, and 2 O atoms have moved 0.5 to 0.7 Å away from it. At a charge of 0, it has 1 O at 1.54 Å. At a charge of +1, with one unpaired electron and 67% of the atoms' spin on one O, it has 1 O at 1.35 Å. At a charge of +2, it has 2 O at 1.40 to 1.51 Å, and one O atom has moved 1.0 Å off its site.", "From its element at 0 K, whatever else that would form, it costs 1.10 eV less.", "At a charge of −1 the defect can capture a hole from the valence-band top, which frees 3.08 eV. The energy that the atoms then give to phonons is uncertain, since before they move the captured carrier may lie partly in a band, so it isn't given, and nor is what follows from it. Any error in HSE06's gap passes into these energies. The hole is taken from its band's edge, though by this method it first traps itself in this crystal, by 1.00 eV, which would lower the zero-phonon line by as much.", "That near the valence-band top, and at so high a charge, (+2/+1) may not lie in the gap at all, given the error of the correction for the cell's size.", "O₂ is taken as no richer than at 1000 K and 1 bar, and all else is at 0 K. With the Fermi level less than 1.26 eV below the conduction-band bottom its energy is below zero, so it would form until it had pushed the Fermi level back.", "The level (+2/+1) lies inside r²SCAN's own valence band, and would leave the gap if it moved with that edge to HSE06's. By this method, the last hole at a charge of +2 is bound hardly more deeply, if at all, than one that traps itself in the perfect crystal, which gains 1.00 eV with its self-interaction avoided. So it may belong or pass to the host, and that charge may not be stable. Each charge's spin was chosen at a k-point that splits degenerate levels, and in PBEsol unless another came close there, so a higher one may be the true one. Only its likeliest places were calculated, so a lower one may have been missed. Only the nearest neighbours are listed, so longer bonds may be left out. HSE06 often makes so wide a gap too narrow, by a few tenths of an eV or, in the widest, by over 2 eV, so levels may lie further from one edge or both than is given, and one just inside the true gap may be missed. The edges' error also passes into the formation energies of charged states, and of those with a shallow or localised carrier.", "The remaining notes are on the crystal's structure and ground state.", "The crystal lies 10 meV per atom above another structure of this formula, one built by analogy with a form of BaAl₂Si₂O₈, in space group P2_1/c."]}, "run_times": {"this_property": ["Our DFT code, r²SCAN single point (52 atoms, 18 k-points): 15 s on 16 vCPUs (AMD EPYC).", "Our DFT code, r²SCAN single point, 6 runs (1 k-point): from 39 s (105 atoms) to 2.5 min (105 atoms, spin-polarised, charged cell) on 4 vCPUs (Intel Xeon), summing to 9.2 min.", "Our DFT code, HSE06 single point (52 atoms, 8 k-points): 4.4 min on 32 vCPUs (AMD EPYC).", "Our DFT code, r²SCAN single point with band energies (52 atoms, 30 k-points, bands at 4 k-points): 23 s on 16 vCPUs (AMD EPYC).", "Our DFT code, r²SCAN DFPT Γ-point phonons, permittivity and Born charges with their ground state (52 atoms, 18 k-points, further k-points of its own for the field's response): 5.2 min on 16 vCPUs (Intel Xeon).", "pydefect, finite-size charge corrections, 16 runs: 2 to 3 s each on 4 vCPUs, summing to 39 s.", "Its runs, timed or not, include those on the perfect crystal, and any on an element, but not those behind its hull of competing phases."]}}